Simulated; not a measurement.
{"formula": "Ca2CdOsO6", "space_group": "R3", "property": "relaxed structure and formation energy", "method": {"name": "r²SCAN", "program": "dft", "known_error": "On oxides and halides in our tests, it missed measured formation enthalpies by 0.07 eV per atom and volumes by 1% on average. Its competing phases and elements may have used any of our builds. Put on one zero, their energies agreed within 0.13 meV per atom in nine of ten, but about one magnetic run in fifty ended in another state."}, "notes": ["A learned potential took the relaxation's first steps, and DFT finished it. No distortion of lower symmetry was looked for, except any that an order of spins or orbitals brings, so the crystal may be unstable against one.", "The values with spin–orbit coupling rest on a further run, with no atom moved and the spins started along c. All the others leave it out.", "The hull is built from a list of measured and predicted phases of these elements, in the same method. Most of those were relaxed by a learned potential and then loosely by DFT, which in a few left the potential's cell as it was.", "In our tests the cohesive energies of 22 transition metals missed by 0.4 eV per atom on average, and a compound carries its elements' errors in proportion.", "The states at the Fermi level are averaged over about 0.1 eV.", "A label such as Ca1 counts that element's sites, in the structure's order.", "The formation energy is relative to fcc Ca, hcp Cd, hcp Os and O₂ molecules.", "Our list of phases has no other structure of this formula, so none was compared.", "Without a U, r²SCAN can turn an insulating oxide or halide with moments into a metal.", "The magnetic orders were compared without spin–orbit coupling, which is strong on Os, and can change which is lowest.", "r²SCAN can give a metal moments that are too large, or that the real one lacks, and can choose the wrong order."], "caution": "Some of these results are doubtful; see the notes after them.", "values": {"formation_energy_eV_per_atom": -2.053, "energy_above_hull_meV_per_atom": 22, "cohesive_energy_eV_per_atom": 5.09, "band_gap_eV": 0.0, "states_at_fermi_level_per_eV_per_atom": 0.32, "unenhanced_sommerfeld_coefficient_mJ_per_K2_per_mol_of_atoms": 0.74, "density_g_per_cm3": 6.11, "volume_Å3_per_atom": 13.01, "magnetic_order": "ferromagnetic", "kind_of_order_is_decided_in_this_method": true, "net_moment_μB_per_formula_unit": 2.0, "formation_energy_with_spin_orbit_eV_per_atom": -2.056, "band_gap_with_spin_orbit_eV": 0.0, "states_at_fermi_level_with_spin_orbit_per_eV_per_atom": 0.36, "dimensions_of_bonding": 3, "is_polar": true, "nearest_neighbours_Å": {"Os–O": 1.91, "Cd–O": 2.2, "Ca–O": 2.27}, "neighbours": {"Ca1": "6 O (3 at 2.27 and 3 at 2.46 Å)", "Ca2": "6 O (3 at 2.33 and 3 at 2.41 Å)", "Cd": "6 O (3 at 2.20 and 3 at 2.39 Å) [CdO₆ octahedron, angles 83 to 102°]", "Os": "6 O (3 at 1.91 and 3 at 1.95 Å) [OsO₆ octahedron, angles 85 to 95°]", "O1": "1 Os at 1.91 Å, 2 Ca at 2.33 and 2.46 Å and 1 Cd at 2.39 Å", "O2": "1 Os at 1.95 Å, 1 Cd at 2.20 Å and 2 Ca at 2.27 and 2.41 Å"}, "shortest_distances_of_other_pairs_Å": {"Ca–Os": 3.09, "Ca–Cd": 3.2, "Cd–Os": 3.93, "Ca–Ca": 3.99}, "lowest_mixture_of_other_formulas": [{"formula": "Ca3OsO6", "space_group": "P2_1/c", "share_of_atoms": 0.667, "formation_energy_eV_per_atom": -2.506, "structure_is_by_analogy": true}, {"formula": "CdO", "space_group": "Fm-3m", "share_of_atoms": 0.156, "formation_energy_eV_per_atom": -1.257, "structure_is_from": "the Materials Project"}, {"formula": "Cd2Os2O7", "space_group": "Fd-3m", "share_of_atoms": 0.122, "formation_energy_eV_per_atom": -1.244, "structure_is_from": "the Materials Project"}, {"formula": "OsO4", "space_group": "C2/c", "share_of_atoms": 0.056, "formation_energy_eV_per_atom": -1.023, "structure_is_from": "the Materials Project"}], "energy_above_that_mixture_meV_per_atom": 22}, "structure": {"cell": {"a": 5.633, "c": 14.202}, "sites": [["Ca", "3a", 0, 0, 0], ["Ca", "3a", 0, 0, 0.4957], ["Cd", "3a", 0, 0, 0.2255], ["Os", "3a", 0, 0, 0.7136], ["O", "9b", 0.0212, 0.4082, 0.45], ["O", "9b", 0.0806, 0.6979, 0.2944]], "relaxed_in": "r²SCAN", "before_relaxation": {"source": "a calculated one from the Alexandria database", "space_group": "R3", "cell": {"a": 5.692, "c": 14.521}, "sites": [["Ca", "3a", 0, 0, 0], ["Ca", "3a", 0, 0, 0.4947], ["Cd", "3a", 0, 0, 0.2239], ["Os", "3a", 0, 0, 0.7091], ["O", "9b", 0.0228, 0.4045, 0.4447], ["O", "9b", 0.076, 0.6913, 0.2902]]}}, "notes_on_the_results": {"notes": ["Through its 6 O, Ca1 shares a face with 1 Cd, edges with 3 Os, and corners with 6 Ca (Ca–O–Ca 112 to 120°) and 3 Cd. Through its 6 O, Ca2 shares a face with 1 Os, edges with 3 Cd, and corners with 6 Ca (Ca–O–Ca 112 to 120°) and 3 Os. Through its 6 O, Cd shares a face with 1 Ca, edges with 3 Ca, and corners with 3 Ca and 6 Os. Through its 6 O, Os shares a face with 1 Ca, edges with 3 Ca, and corners with 3 Ca and 6 Cd.", "The Os ions lie on a symmetry axis and, by a rough count from the net moment, may have their d level partly filled. Uniform strains that split it led to no clearly lower state, but no run started from a Jahn–Teller distortion that alternates from ion to ion. So r²SCAN could have missed a gap that needs such a distortion, or an order of the orbitals or charges."]}, "run_times": {"relaxation_and_ground_state": ["The learned potential PET-MAD, first guess at the structure, which DFT may not use (10 atoms): 11 s on 4 vCPUs (AMD EPYC).", "r²SCAN single point, 9 runs (10 atoms): from 10 s (5×5×5 k-mesh, light settings) to 34 s (256 k-points, spin-polarised, light settings) on 4 vCPUs (Intel Xeon), summing to 3.1 min.", "r²SCAN single point, 8 runs (spin-polarised): from 10 s (10 atoms, 9×9×9 k-mesh) to 5.2 min (40 atoms, 256 k-points) on 16 vCPUs, summing to 9.4 min.", "r²SCAN relaxation, 3 runs (spin-polarised): from 11 s (10 atoms, 7×7×7 k-mesh, 5 steps) to 13 min (40 atoms, 84 k-points, 13 steps) on 16 vCPUs, summing to 14 min.", "r²SCAN single point with band energies, 3 runs (10 atoms, 1,024 k-points, spin-polarised): from 40 s (bands at 15 k-points) to 63 s (bands at 294 k-points) on 16 vCPUs (Intel Xeon), summing to 2.5 min.", "r²SCAN single point with density of states (10 atoms, 5×5×5 k-mesh, 10×10×10 k-mesh for the density of states, spin-polarised): 36 s on 16 vCPUs (Intel Xeon).", "r²SCAN+SOC single point with density of states (10 atoms, 5×5×5 k-mesh, 10×10×10 k-mesh for the density of states): 95 s on 16 vCPUs (Intel Xeon).", "Together these used 7.6 vCPU-hours."]}}